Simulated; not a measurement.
{"subject": "a clean grain boundary", "material": "Al (fcc)", "boundary": "Σ13 (431)[-111] symmetric tilt boundary", "method": "Plane-wave PAW DFT in our DFT code, at 0 K, without vibrations or spin–orbit coupling. The cell is a periodic bicrystal of 70 atoms, with two equivalent boundaries about 14 Å apart. r²SCAN relaxed its atoms (to 0.01 eV/Å, from a shaken start in place of the program's test for saddles) and its third vector, with the other two held at r²SCAN's bulk lattice. The boundary's energy is the bicrystal's excess over the perfect crystal, on the same k-points in the plane. The work of separation is the energy to part one boundary into two faces in the same repeat, so it has no plastic work and no larger reconstruction. The faces are as the cut leaves them, and may keep part of the boundary. r²SCAN relaxed the faces on a coarser mesh, and their energy is on the bicrystal's. The values in PBEsol and RPBE are single points on r²SCAN's structures, scaled evenly to each method's own bulk volume. The bicrystal's mesh has 178 k-points, a Gaussian smearing of 0.15 eV is extrapolated to none, and the smooth cutoff's middle is 450 eV in r²SCAN, 450 eV in PBEsol and 450 eV in RPBE. The search for lower electronic states was on for these energies.", "search": "Potentials only proposed the structures. 1,203 trials, many with annealing, varied the grains' slide and the boundary's number of atoms, in repeats of up to 2 coincidence cells. Most ran on the learned potential NEP89, and the learned potential PET-MAD ranked the best. The first two searches, which were independent, ended on the same energy. r²SCAN relaxed 6 candidates, and this is the lowest that ended soundly, or the simplest within 0.003 J/m² plus 0.7% of it. The cut is the weakest that the potential found among 45 flat and wavy ones, with the two weakest compared in r²SCAN.", "lab_check": "This sort missed its lab check, of clean boundaries in metals. The median of three of our higher-energy boundaries stood for a polycrystal. The energies were measured hot, and ours are at 0 K. Works of separation are unchecked.", "our_tests": "These are of samples from all our crystals. Of 62 boundaries searched again, about three times as long and from other seeds, 4 fell by 3 to 5% in energy and no other by over 1%. In 30, grains 1.7 times as thick changed the energy by 1.3% on average (at most 6.5%), and the excess volume by 0.03 Å (10% of its mean). Relaxing 13 again, with no symmetry and the program's own tolerances and test for saddles, left 12 within 0.5%, while one grain of the other transformed. On six, VASP's r²SCAN was within 3% of our DFT code's in the work of separation, and in the energy within 4%, or 0.003 J/m² for a twin of 0.02.", "geometry": {"relation": "The upper grain is the lower one turned by 180° about the boundary's normal.", "disorientation_deg": 27.8, "lower_grain's_directions": {"x": "[-111]", "y": "[2-57]"}, "r²SCAN_lattice_constants_A": [3.995, 3.995, 3.995], "in_series": ["symmetric tilt about [-111], at 27.8° (the tilt angle, which is 0° on (110))"]}, "boundary_energy_J_m2": {"r²SCAN": 0.638, "PBEsol": 0.532, "RPBE": 0.471}, "work_of_separation_J_m2": {"r²SCAN": 1.6, "PBEsol": 1.79, "RPBE": 1.34}, "agreement": "The methods agree on the sign of the boundary's energy, and span 26% of r²SCAN's value. The methods agree on the sign of the work of separation, and span 28% of r²SCAN's value.", "r²SCAN_form": {"about": "A bond joins atoms within 3.41 Å. An atom is disturbed if its nearest shells, of twelve or more atoms, lie, as a root mean square, over a tenth of the shortest bond from their places in either grain. A hole's radius is the distance from its middle to the nearest nucleus. Counts are for one boundary.", "excess_volume_A3_per_A2": 0.44, "repeat_in_coincidence_cells": 1, "repeat's_area_A2": 40.7, "the_boundary's_plane_is": "a mirror", "disturbed_atoms_per_nm2": 29.5, "net_bonds_missing_per_nm2": 19.7, "bonds_cut_in_separation_per_nm2": 41.8, "shortest_distances_A": {"bicrystal": {"Al–Al": 2.59}, "bulk": {"Al–Al": 2.82}}, "roomiest_hole's_radius_A": {"bicrystal": 2.21, "bulk": 2.0}}, "r²SCAN_sites": {"about": "The 11 most disturbed of the boundary's unlike sites, and then the bulk's.", "columns": ["element", "height_over_the_boundary_A", "in_each_repeat", "bonds", "shortest_bond_A", "mean_bond_A", "voronoi_volume_A3"], "rows": [["Al", 0.0, 1, 9, 2.59, 2.73, 16.3], ["Al", 0.0, 1, 9, 2.8, 2.88, 19.4], ["Al", 0.0, 1, 11, 2.73, 2.82, 16.3], ["Al", 0.0, 1, 13, 2.71, 3.0, 18.5], ["Al", 1.31, 2, 11, 2.63, 2.81, 16.2], ["Al", 1.87, 2, 11, 2.76, 2.85, 17.3], ["Al", 1.5, 2, 12, 2.71, 2.87, 16.7], ["Al", 2.5, 2, 11, 2.59, 2.83, 16.5], ["Al", 2.71, 2, 11, 2.79, 2.84, 16.9], ["Al", 3.5, 2, 11, 2.75, 2.82, 16.7], ["Al", 3.11, 2, 12, 2.72, 2.85, 16.3], ["Al", "bulk", null, 12, 2.82, 2.82, 15.9]]}, "r²SCAN_other_forms": [{"repeat_in_coincidence_cells": 2, "boundary_energy_J_m2": 0.674, "excess_volume_A3_per_A2": 0.44}, {"repeat_in_coincidence_cells": 2, "boundary_energy_J_m2": 0.706, "excess_volume_A3_per_A2": 0.45}], "r²SCAN_structure": {"about": "The relaxed bicrystal, in Cartesian Å. One boundary lies at z = 14.15, and the other at about 0.", "cell": [[6.919, 0.0, 0.0], [2.306, 5.88, 0.0], [0.0, 0.0, 28.292]], "atoms": ["Al 0.95 2.17 0.00", "Al 5.69 3.81 0.00", "Al 3.39 5.35 0.00", "Al 5.34 0.97 0.00", "Al 3.42 2.70 1.31", "Al 8.07 4.43 1.50", "Al 5.72 5.88 1.87", "Al 1.15 1.53 2.50", "Al 5.80 3.14 2.71", "Al 3.45 4.76 3.11", "Al 5.74 0.46 3.50", "Al 3.47 2.03 3.97", "Al 8.08 3.64 4.31", "Al 5.76 5.19 4.68", "Al 1.15 0.89 5.16", "Al 5.77 2.49 5.51", "Al 3.46 4.07 5.89", "Al 8.06 5.66 6.26", "Al 3.46 1.35 6.70", "Al 1.15 2.94 7.07", "Al 5.76 4.53 7.45", "Al 1.16 0.22 7.88", "Al 5.77 1.81 8.26", "Al 3.45 3.39 8.64", "Al 8.07 4.99 8.99", "Al 3.47 0.69 9.47", "Al 1.15 2.24 9.83", "Al 5.76 3.85 10.18", "Al 3.49 5.42 10.64", "Al 5.78 1.12 11.04", "Al 3.43 2.74 11.43", "Al 8.08 4.35 11.65", "Al 3.50 0.00 12.28", "Al 1.15 1.45 12.65", "Al 5.80 3.18 12.83", "Al 8.27 3.71 14.15", "Al 3.54 2.07 14.15", "Al 5.84 0.53 14.15", "Al 3.89 4.91 14.15", "Al 5.80 3.18 15.46", "Al 1.15 1.45 15.64", "Al 3.50 0.00 16.02", "Al 8.08 4.35 16.64", "Al 3.43 2.74 16.86", "Al 5.78 1.12 17.25", "Al 3.49 5.42 17.65", "Al 5.76 3.85 18.11", "Al 1.15 2.24 18.46", "Al 3.47 0.69 18.82", "Al 8.07 4.99 19.31", "Al 3.45 3.39 19.65", "Al 5.77 1.81 20.03", "Al 1.16 0.22 20.41", "Al 5.76 4.53 20.84", "Al 1.15 2.94 21.22", "Al 3.46 1.35 21.59", "Al 8.06 5.66 22.03", "Al 3.46 4.07 22.41", "Al 5.77 2.49 22.79", "Al 1.15 0.89 23.13", "Al 5.76 5.19 23.61", "Al 8.08 3.64 23.98", "Al 3.47 2.03 24.32", "Al 5.74 0.46 24.79", "Al 3.45 4.76 25.19", "Al 5.80 3.14 25.58", "Al 1.15 1.53 25.80", "Al 5.72 5.88 26.42", "Al 8.07 4.43 26.80", "Al 3.42 2.70 26.98"]}, "run_times": ["search for the boundary's low forms, on the learned potential NEP89 (in LAMMPS) and the learned potential PET-MAD, 2 runs: 266 to 322 s each on 16 vCPUs (Intel Xeon).", "r²SCAN relaxation of the bulk, in our DFT code (1 atoms): 8 s on 16 vCPUs (AMD EPYC).", "r²SCAN relaxation of one form of the boundary, with single points of it and of the perfect crystal, in our DFT code, 4 runs (70 atoms): 118 to 158 s each on 16 vCPUs (AMD EPYC).", "r²SCAN relaxation of one form of the boundary, with single points of it and of the perfect crystal, in our DFT code, 2 runs (138 to 140 atoms): 107 to 120 s each on 32 vCPUs (AMD EPYC).", "r²SCAN single points of the bicrystal and the perfect crystal, in our DFT code (70 atoms): 180 s on 16 vCPUs (AMD EPYC).", "search for the weakest cut, on the learned potential PET-MAD (70 atoms): 35 s on 16 vCPUs (AMD EPYC).", "r²SCAN relaxation and single point of the cleaved cell, in our DFT code, 2 runs (70 atoms): 241 to 284 s each on 16 vCPUs (AMD EPYC).", "PBEsol relaxation of the bulk, in our DFT code (1 atoms): 8 s on 16 vCPUs (AMD EPYC).", "PBEsol single points of the bicrystal and the perfect crystal, in our DFT code (70 atoms): 269 s on 16 vCPUs (Intel Xeon).", "PBEsol single point of the cleaved cell, in our DFT code (70 atoms): 254 s on 16 vCPUs (Intel Xeon).", "RPBE relaxation of the bulk, in our DFT code (1 atoms): 9 s on 16 vCPUs (AMD EPYC).", "RPBE single points of the bicrystal and the perfect crystal, in our DFT code (70 atoms): 88 s on 16 vCPUs (AMD EPYC).", "RPBE single point of the cleaved cell, in our DFT code (70 atoms): 403 s on 16 vCPUs (Intel Xeon).", "r²SCAN single points of the bicrystal and the perfect crystal, in our DFT code, 2 runs (138 to 140 atoms): 104 to 145 s each on 32 vCPUs (AMD EPYC)."]}